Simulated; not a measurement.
{"formula": "Mo5As4", "space_group": "I4/m", "property": "electric field gradients and quadrupole couplings", "method": {"name": "r²SCAN", "program": "dft", "known_error": "In our tests on 74 crystals, 83 quadrupole couplings of various elements lay typically 10% from the measured ones, and within 25% four times in five, though small ones can be far off."}, "notes": ["The gradients are for atoms at rest. Vzz is the tensor's principal value of largest size. A coupling is the size of eQVzz/h, for the isotope's tabulated quadrupole moment Q (Stone, IAEA, INDC(NDS)-0833, 2021). A site's number counts its element's sites in the structure's order."], "caution": "Some of these results are doubtful; see the notes after them.", "values": {"sites": {"Mo1": {"Vzz_1e21_V_per_m2": -4.99, "asymmetry": 0.0, "isotope": "95Mo", "quadrupole_coupling_size_MHz": 2.66, "highest_NQR_line_MHz": 0.797}, "Mo2": {"Vzz_1e21_V_per_m2": 5.33, "asymmetry": 0.66, "isotope": "95Mo", "quadrupole_coupling_size_MHz": 2.83, "highest_NQR_line_MHz": 0.793}, "As": {"Vzz_1e21_V_per_m2": -12.2, "asymmetry": 0.8, "Vzz_axis": "at right angles to c (towards a neighbouring Mo)", "isotope": "75As", "quadrupole_coupling_size_MHz": 91.8, "highest_NQR_line_MHz": 50.6}}}, "structure": {"cell": {"a": 9.62, "c": 3.296}, "sites": [["Mo", "2a", 0, 0, 0], ["Mo", "8h", 0.299, 0.38, 0], ["As", "8h", 0.0579, 0.2846, 0]], "relaxed_in": "r²SCAN", "starting_structure": "a calculated one from the Materials Project"}, "ground_state": {"method": "r²SCAN", "program": "dft", "energy_above_hull_meV_per_atom": 0, "magnetic_order": "none"}, "notes_on_the_results": {"notes": ["By Löwdin's projections, As's p orbital along the axis of Vzz holds 1.23 electrons, and the two across it 1.11 each on average. These counts move charge from anions to cations, so they compare only between sites with like neighbours, and to about 0.03 electron. So small an imbalance says little about the gradient.", "At Mo1 and Mo2, a coarser mesh of k-points may change the gradient by up to a quarter, or by 0.04 × 10²¹ V/m² where it is small.", "The remaining notes are on the crystal's structure and ground state.", "Learned potentials relaxed some other structures of this formula and put them higher, and DFT didn't calculate them, so one may still be lower."]}, "run_times": {"this_property": ["r²SCAN single point with electric field gradients, 2 runs (9 atoms): 6 s (1,280 k-points) and 23 s (2,592 k-points) on 16 vCPUs (AMD EPYC).", "r²SCAN single point (9 atoms, 625 k-points): 16 s on 4 vCPUs (AMD EPYC).", "Together these used 8.8 vCPU-minutes."]}}